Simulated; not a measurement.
{"reaction": "[Ru(H₂O)₆]³⁺ + C₃H₄N₂ ⇌ [Ru(C₃H₄N₂)(H₂O)₅]³⁺ + H₂O", "what": "Binding of C₃H₄N₂, to give Ru(III) with 1 × pyrazole, at a net charge of +3", "ligand": {"name": "pyrazole", "as_a_neutral_molecule": "C₃H₄N₂", "SMILES_without_its_movable_protons,_and_with_its_donors_numbered": "c1cc[n-:1][n:2]1"}, "about": "An equilibrium in water at 25 °C and infinite dilution, of the sort that decides what wet etches, cleans and polishes dissolve and keep in solution. A complex here has one central atom, and is given in its lowest form found, with whatever number of bound waters that has. Ions and ligands are crossed to fill series, so many of these species would really precipitate, polymerise or react further, or form too slowly to be seen, and none of that is considered.", "series": ["Binding of C₃H₄N₂, to give M(III) with 1 × pyrazole, at a net charge of +3", "Binding of L, with a charge of 0, to give Ru(III) with 1 × L, at a net charge of +3", "Binding of C₃H₄N₂, to give Ru(III) with n × pyrazole, at a net charge of +3"], "method": {"solvent": "There are two models of the water, both inside a continuum. The fuller one gives each solute 12 explicit outer waters, beyond any that are bound to its centre. The other has no outer waters. The continuum has no hydrogen bonds, and hydrates small or highly charged ions too weakly, so without outer waters a reaction that neutralises charge is often too favourable by many powers of ten.", "structures": "The learned potential OrbMol-v2, with a cheap continuum and corrections from DFT, searched the number of bound waters, the donors, the protons' places, the shape and the conformation. The lowest forms were then relaxed in B3LYP-D4 by PySCF, in C-PCM water with SMD's radii, with def2-SVP on H to F, def2-TZVP on heavier atoms (less the main groups' f functions), and diffuse functions on N, chalcogens and halogens. They were ranked by their free energy in ωB97M-V, the main method, less 8 kJ/mol for each bound water, which is our estimate of its gain from outer waters. The lowest was given outer waters, as were any close second and any likely form with one or two more bound waters, which may last only among outer ones. The lowest of those was then taken, by that method and the potential's vibrations, or by DFT's own where those were in doubt. It's used in every method. The model with no outer waters uses the form from which that cluster was begun, which needn't be its own lowest. Except under its clusters, a species is described below as it is with no outer waters.", "outer_waters": "The learned potential searched about 250 arrangements of the outer waters on that form, and B3LYP-D4 relaxed the whole of the likeliest cluster in which the solute keeps its protons and ligands. Its vibrations are from one-sided differences of DFT's forces, less the potential's estimate of their anharmonic error. A solute X has the chemical potential of X(H₂O)₁₂, less that of (H₂O)₁₂ at a twelfth of the liquid's concentration. One minimum so stands for the liquid's many arrangements. Bound waters may come off as it relaxes, which leaves more than 12 outer ones, and those further ones are subtracted at water's own chemical potential. The solute's conformation isn't searched again among the waters, so it may keep an inner hydrogen bond that they would really open. A free ligand, or an ion with only water's ligands, usually has the mean of two or three independent searches. Any CCSD(T) value with outer waters is ωB97M-V's, plus what CCSD(T) changes in the reaction without them, in which each proton is for this counted as H₃O⁺ less H₂O. There is none if a species has another form among the waters.", "free_energies": "All methods share the terms for nuclear motion: a rigid rotor with B3LYP-D4's unscaled harmonic vibrations, from differences of its forces, with Grimme's free-rotor entropy for modes under about 100 cm⁻¹. Small imaginary wavenumbers, which waters' nearly free turns often give, count as real. The terms include the spin's multiplicity and the symmetry number, which for a complex and its clusters is that of its donors on the nearest ideal polyhedron, halved if it's chiral and its ligand isn't. A linear complex has the whole molecule's, if that is larger. Other forms, conformers and orbital degeneracy aren't counted. Solutes are at 1 mol/L, and water is the pure liquid.", "energies": "Final energies are single points by PySCF, in the def2-TZVPD basis with density fitting, in SMD's continuum of water at 25 °C, with SMD18's radii for Br and I and at least 2 Å for each metal. Elements past Kr have def2's scalar-relativistic core potentials, and there is no other relativity, no spin–orbit coupling and no counterpoise correction. The second continuum is C-PCM, with 1.2 times the van der Waals radii (1.32 Å for H, and at least 2.4 Å for metals) and no surface tensions. The values in a vacuum are on the same structures. There most ions with two or more negative charges don't bind their last electrons, which only the basis holds in. Open shells are unrestricted. Several fillings of the centre's open shell were tried where its levels lie close.", "water": "With outer waters, a water molecule's chemical potential is the step from (H₂O)₁₂ to (H₂O)₁₃, by the means of about 16 searches of each. Without them, it's that of one molecule in the continuum, at 55.34 mol/L.", "properties": "Charges, spins and Wiberg's bond orders are of ωB97M-V's orbitals in SMD, in intrinsic atomic orbitals that are built on the free atoms' Hartree–Fock orbitals. The frontier levels are that calculation's too, where the lowest empty one is often a diffuse state, and the dipole is about the centre of mass.", "tests": "Of 464 species that were searched again with twice the starts, 13 came out over 14 kJ/mol lower with outer waters, which is 2.5 powers of ten in a constant, and 13 as much higher. The largest fall was 25 kJ/mol. Of 925 searches of outer waters on ions that had several, 1 ended over 25 kJ/mol above their middle one, or the lower of two. Such a stray is left out, but wouldn't be noticed in a complex with a ligand, which nearly always has only one. In 189 reactions with no outer waters, ωB97M-V/def2-QZVPPD was 2.9 kJ/mol from the main method on average (4.2% of their free energies' mean size). In 189 reactions with no outer waters, ωB97M-V by Psi4 was 0.9 kJ/mol from the main method on average (1.3% of their free energies' mean size).", "runs": "The runs below include those on rival forms, whose warnings needn't apply to the forms that are used."}, "results": [{"model": "with 12 outer waters", "equation": "[Ru(H₂O)₆]³⁺ + C₃H₄N₂ ⇌ [Ru(C₃H₄N₂)(H₂O)₅]³⁺ + H₂O", "known_error": "Against 553 binding constants that were measured, or follow from measured constants, ωB97M-V's values with 12 outer waters were 2.5 powers of ten off on average (50% of their mean size), with a mean error of +1.8. The other methods' average misses were: PBE0-D3(BJ) 3.3, r²SCAN-D4 2.9, CCSD(T) 2.5 (on 131). Between like-charged cases that differ only in the ion or the ligand, the 2741 changes were off by 67% of their measured mean size, and 92% of the 1754 of a power of ten or more had the right sign. Within one oxidation state, the 2708 changes were off by 67% of their measured mean size, and 92% of the 1736 of a power of ten or more had the right sign. The check of ωB97M-V, whose marks were 2 powers of ten, 50% and 85%, was missed. For the 270 with a ligand that we class, like this one, as binding by one donor, the mean error was +0.3, with a standard deviation of 1.9. Too few have this case's charges or this ion or this ligand to give an error for those.", "scatter": "Independent searches of one solute's outer waters scatter by about 6 kJ/mol, which here is a standard deviation of about 1.3 in the value.", "log₁₀ K of binding": {"ωB97M-V": 7.5, "PBE0-D3(BJ)": 8.0, "r²SCAN-D4": 7.8}, "agreement": "The 3 methods agree in sign, and span 0.5, or 7% of ωB97M-V's value. They share the structures and the model of the water, whose errors aren't in that spread."}, {"model": "with no outer waters", "equation": "[Ru(H₂O)₆]³⁺ + C₃H₄N₂ ⇌ [Ru(C₃H₄N₂)(H₂O)₅]³⁺ + H₂O", "known_error": "Against 553 binding constants that were measured, or follow from measured constants, ωB97M-V's values with no outer waters were 9.3 powers of ten off on average (185% of their mean size), with a mean error of +9.3. The other methods' average misses were: PBE0-D3(BJ) 10.0, r²SCAN-D4 10.1, LC-ωPBE-D3(BJ) 10.4, CCSD(T) 9.1 (on 188). Between like-charged cases that differ only in the ion or the ligand, the 2741 changes were off by 121% of their measured mean size, and 93% of the 1754 of a power of ten or more had the right sign. Within one oxidation state, the 2708 changes were off by 120% of their measured mean size, and 93% of the 1736 of a power of ten or more had the right sign. The check of ωB97M-V, whose marks were 2 powers of ten, 50% and 85%, was missed. For the 270 with a ligand that we class, like this one, as binding by one donor, the mean error was +6.9, with a standard deviation of 5.1. Too few have this case's charges or this ion or this ligand to give an error for those.", "log₁₀ K of binding": {"ωB97M-V": 9.7, "PBE0-D3(BJ)": 11.3, "r²SCAN-D4": 11.3, "LC-ωPBE-D3(BJ)": 10.7}, "agreement": "The 4 methods agree in sign, and span 1.6, or 16% of ωB97M-V's value. They share the structures and the model of the water, whose errors aren't in that spread.", "in_another_continuum": {"ωB97M-V in C-PCM": 12.1}}], "free_energy's_parts_kJ_per_mol": {"ωB97M-V energy in a vacuum": -221.2, "ωB97M-V SMD solvation": 153.7, "B3LYP-D4 nuclear motion, with spin and symmetry": 12.0, "total with no outer waters": -55.5, "ωB97M-V change to the model with outer waters": 12.9, "total with 12 outer waters": -42.6}, "species": [{"species": "[Ru(H₂O)₆]³⁺", "spin": "doublet", "spins_tried": ["doublet"], "ωB97M-V_⟨S²⟩": 0.752, "coordination_number": 6, "shape": "octahedral", "bonds_to_the_centre": [{"donor": "H₂O", "B3LYP-D4_lengths_Å": [2.025, 2.026, 2.033, 2.034, 2.084, 2.084], "ωB97M-V_bond_orders": [0.41, 0.41, 0.41, 0.41, 0.35, 0.35]}], "ωB97M-V_charges_e": {"Ru": 1.47, "H₂O, on average": 0.26}, "ωB97M-V_spin_on_the_centre": 0.92, "most_positive_proton": {"on": "O", "ωB97M-V_charge_e": 0.459, "B3LYP-D4_bond_length_Å": 0.975}, "ωB97M-V_levels_eV": {"highest filled": -10.667, "lowest empty": -1.834}, "ωB97M-V_dipole_D": 0.03, "ωB97M-V_SMD_solvation_energy_kJ_per_mol": -1990.6, "B3LYP-D4_zero_point_energy_kJ_per_mol": 409.2, "symmetry_number": 24, "searched": {"relaxations by the learned potential": 396, "constitutions ranked by DFT": 6, "forms that DFT began to relax": 10}, "its_clusters_with_outer_waters": [{"hydrogen_bonds_given_to_the_outer_waters": 12, "hydrogen_bonds_taken_from_them": 2, "ωB97M-V_charge_on_them_e": 0.99, "B3LYP-D4_bonds_to_the_centre_Å": {"H₂O": [2.018, 2.02, 2.039, 2.05, 2.105, 2.11]}, "ωB97M-V_chemical_potential_less_that_with_no_outer_waters_kJ_per_mol": -108.7}, {"hydrogen_bonds_given_to_the_outer_waters": 12, "hydrogen_bonds_taken_from_them": 2, "ωB97M-V_charge_on_them_e": 0.98, "B3LYP-D4_bonds_to_the_centre_Å": {"H₂O": [2.026, 2.027, 2.041, 2.057, 2.096, 2.103]}, "ωB97M-V_chemical_potential_less_that_with_no_outer_waters_kJ_per_mol": -104.3}, {"hydrogen_bonds_given_to_the_outer_waters": 12, "hydrogen_bonds_taken_from_them": 2, "ωB97M-V_charge_on_them_e": 1.02, "B3LYP-D4_bonds_to_the_centre_Å": {"H₂O": [2.021, 2.027, 2.031, 2.058, 2.094, 2.121]}, "ωB97M-V_chemical_potential_less_that_with_no_outer_waters_kJ_per_mol": -104.6}]}, {"species": "C₃H₄N₂", "spin": "singlet", "the_ligands'_movable_protons_are_on": {"ring N": 1}, "most_positive_proton": {"on": "N", "ωB97M-V_charge_e": 0.366, "B3LYP-D4_bond_length_Å": 1.018}, "ωB97M-V_most_negative_donor's_charge_e": -0.34, "ωB97M-V_levels_eV": {"highest filled": -9.419, "lowest empty": 1.356}, "ωB97M-V_dipole_D": 3.29, "ωB97M-V_SMD_solvation_energy_kJ_per_mol": -28.4, "B3LYP-D4_zero_point_energy_kJ_per_mol": 186.8, "symmetry_number": 1, "searched": {"relaxations by the learned potential": 132, "constitutions ranked by DFT": 1, "forms that DFT began to relax": 1}, "its_clusters_with_outer_waters": [{"hydrogen_bonds_given_to_the_outer_waters": 1, "hydrogen_bonds_taken_from_them": 2, "ωB97M-V_charge_on_them_e": -0.06, "ωB97M-V_chemical_potential_less_that_with_no_outer_waters_kJ_per_mol": 16.0}, {"hydrogen_bonds_given_to_the_outer_waters": 1, "hydrogen_bonds_taken_from_them": 2, "ωB97M-V_charge_on_them_e": -0.07, "ωB97M-V_chemical_potential_less_that_with_no_outer_waters_kJ_per_mol": 16.1}, {"hydrogen_bonds_given_to_the_outer_waters": 1, "hydrogen_bonds_taken_from_them": 2, "ωB97M-V_charge_on_them_e": -0.06, "ωB97M-V_chemical_potential_less_that_with_no_outer_waters_kJ_per_mol": 13.5}]}, {"species": "[Ru(C₃H₄N₂)(H₂O)₅]³⁺", "spin": "doublet", "spins_tried": ["doublet"], "ωB97M-V_⟨S²⟩": 0.754, "coordination_number": 6, "shape": "octahedral", "opposite_each_other": ["H₂O and H₂O", "H₂O and H₂O", "H₂O and ring N of C₃H₄N₂"], "bonds_to_the_centre": [{"donor": "ring N of C₃H₄N₂", "B3LYP-D4_lengths_Å": [1.984], "ωB97M-V_bond_orders": [0.58]}, {"donor": "H₂O", "B3LYP-D4_lengths_Å": [2.038, 2.039, 2.08, 2.093, 2.098], "ωB97M-V_bond_orders": [0.4, 0.4, 0.33, 0.34, 0.33]}], "ωB97M-V_charges_e": {"Ru": 1.39, "C₃H₄N₂": 0.4, "H₂O, on average": 0.24}, "ωB97M-V_spin_on_the_centre": 0.89, "the_ligands'_movable_protons_are_on": {"ring N": 1}, "most_positive_proton": {"on": "O", "ωB97M-V_charge_e": 0.458, "B3LYP-D4_bond_length_Å": 0.975}, "ωB97M-V_levels_eV": {"highest filled": -10.057, "lowest empty": -1.973}, "ωB97M-V_dipole_D": 9.95, "ωB97M-V_SMD_solvation_energy_kJ_per_mol": -1834.4, "B3LYP-D4_zero_point_energy_kJ_per_mol": 534.7, "symmetry_number": 4, "searched": {"relaxations by the learned potential": 704, "constitutions ranked by DFT": 12, "forms that DFT began to relax": 10}, "B3LYP-D4_harmonic_wavenumbers_cm⁻¹": "25 66 78 135 140 162 169 174 184 198 202 213 217 234 244 246 295 309 377 430 437 443 455 479 527 552 595 632 649 660 684 763 790 790 843 872 889 910 914 951 969 1067 1077 1132 1208 1290 1380 1439 1536 1548 1591 1600 1606 1622 1627 3271 3281 3290 3551 3690 3695 3700 3708 3710 3767 3771 3773 3778 3787", "B3LYP-D4_atoms_Å": "Ru 0.000 0.000 0.000; C 2.865 0.448 2.920; C 3.278 -0.819 2.493; C 2.401 -1.164 1.466; N 1.506 -0.168 1.281; N 1.810 0.800 2.174; H 3.247 1.110 3.695; H 4.106 -1.405 2.881; H 2.359 -2.060 0.853; O 1.218 0.820 -1.413; O -1.601 0.182 -1.315; O 0.423 -1.892 -0.788; O -1.273 -0.819 1.367; O -0.382 1.908 0.782; H 0.178 -2.633 -0.205; H -1.959 -0.242 1.750; H 1.642 1.672 -1.200; H -0.286 2.633 0.137; H -1.894 1.082 -1.543; H 1.252 1.654 2.204; H 1.902 0.242 -1.797; H -0.010 -2.073 -1.641; H -1.696 -1.664 1.128; H -1.269 2.012 1.171; H -1.588 -0.336 -2.139", "its_clusters_with_outer_waters": [{"hydrogen_bonds_given_to_the_outer_waters": 10, "hydrogen_bonds_taken_from_them": 0, "ωB97M-V_charge_on_them_e": 0.88, "B3LYP-D4_bonds_to_the_centre_Å": {"ring N of C₃H₄N₂": [2.011], "H₂O": [2.037, 2.045, 2.051, 2.105, 2.107]}, "ωB97M-V_chemical_potential_less_that_with_no_outer_waters_kJ_per_mol": -86.8}], "the_first_cluster's_B3LYP-D4_atoms_Å": "Ru 0.000 0.000 0.000; C 1.613 0.367 3.793; C 2.181 -0.878 3.515; C 1.746 -1.200 2.225; N 0.962 -0.213 1.753; N 0.894 0.726 2.719; H 1.672 1.010 4.668; H 2.824 -1.467 4.164; H 1.946 -2.075 1.614; O 1.696 0.732 -0.859; O -1.023 0.193 -1.760; O 0.587 -1.934 -0.595; O -1.709 -0.786 0.818; O -0.632 1.884 0.695; H -0.213 -2.470 -0.810; H -2.449 -0.112 0.861; H 1.784 1.684 -1.183; H -0.455 2.675 0.110; H -1.362 1.107 -2.015; H 0.351 1.573 2.541; H 2.043 0.135 -1.572; H 1.160 -1.899 -1.402; H -2.009 -1.591 0.326; H -1.619 1.859 0.828; H -0.656 -0.223 -2.586; O -4.603 1.892 3.215; H -4.660 2.840 3.417; H -5.525 1.588 3.216; O -0.498 1.943 -4.876; H -1.039 2.231 -4.110; H 0.368 2.395 -4.769; O 4.398 4.112 -0.709; H 5.188 3.606 -0.959; H 4.602 5.024 -0.972; O -4.452 2.276 -1.390; H -4.995 3.073 -1.278; H -5.025 1.646 -1.856; O -1.919 2.540 -2.506; H -2.849 2.545 -2.184; H -1.427 3.190 -1.952; O -0.259 3.982 -0.887; H 0.663 3.833 -1.230; H -0.287 4.872 -0.506; O 2.049 3.083 -4.528; H 2.728 2.515 -4.928; H 2.176 3.951 -4.943; O 2.088 3.143 -1.778; H 2.142 3.142 -2.764; H 2.942 3.509 -1.439; O -0.037 -0.584 -4.127; H -0.525 -1.215 -4.677; H -0.193 0.323 -4.518; O 2.133 -1.188 -2.665; H 1.465 -1.011 -3.374; H 2.921 -1.560 -3.088; O -1.926 -2.986 -0.731; H -2.134 -3.860 -0.365; H -2.438 -2.920 -1.553; O -3.233 1.343 0.921; H -3.741 1.650 0.135; H -3.766 1.561 1.724"}], "run_times": ["a search by a learned potential (OrbMol-v2, with a cheap continuum), with single points by B3LYP-D4 in C-PCM water in PySCF, 6 runs (3 to 25 atoms): 18 to 487 s each on 8 vCPUs (AMD EPYC).", "relaxation of the likeliest forms by B3LYP-D4 in C-PCM water, in PySCF, 2 runs (19 atoms): 747 to 863 s each on 8 vCPUs (AMD EPYC).", "a search by a learned potential (OrbMol-v2, with a cheap continuum), with single points and forces by B3LYP-D4 in C-PCM water in PySCF, 3 runs (19 to 25 atoms): 160 to 806 s each on 8 vCPUs (AMD EPYC, Intel Xeon).", "relaxation of the likeliest forms by B3LYP-D4 in C-PCM water, in PySCF, 2 runs (3 to 9 atoms): 17 to 26 s each on 4 vCPUs (AMD EPYC).", "vibrations by B3LYP-D4 in C-PCM water, in PySCF, 2 runs (3 to 9 atoms): 5 to 80 s each on 4 vCPUs (AMD EPYC, Intel Xeon).", "def2-TZVPD single points in PySCF, in four functionals in SMD water, and in ωB97M-V also in C-PCM and a vacuum, 10 runs (3 to 25 atoms): 11 to 1,514 s each on 4 vCPUs (AMD EPYC, Intel Xeon).", "vibrations by B3LYP-D4 in C-PCM water, in PySCF, 2 runs (19 to 25 atoms): 388 to 996 s each on 16 vCPUs (AMD EPYC).", "a search of outer waters by a learned potential (OrbMol-v2, with a cheap continuum), 7 runs (45 to 61 atoms): 779 to 1,535 s each on 32 vCPUs (AMD EPYC).", "relaxation with outer waters by B3LYP-D4 in C-PCM water, in PySCF, 6 runs (45 to 55 atoms): 387 to 1,447 s each on 16 vCPUs (AMD EPYC, Intel Xeon).", "vibrations with outer waters by B3LYP-D4 in C-PCM water, in PySCF, 17 runs (45 to 61 atoms): 1,292 to 2,361 s each on 32 vCPUs (AMD EPYC, Intel Xeon).", "def2-TZVPD single points in PySCF, in three functionals in SMD water, 6 runs (45 to 55 atoms): 629 to 2,246 s each on 16 vCPUs (AMD EPYC).", "relaxation of the likeliest forms by B3LYP-D4 in C-PCM water, in PySCF, 2 runs (25 atoms): 1,352 to 1,918 s each on 16 vCPUs (AMD EPYC, Intel Xeon).", "relaxation with outer waters by B3LYP-D4 in C-PCM water, in PySCF (61 atoms): 1,713 s on 32 vCPUs (Intel Xeon).", "def2-TZVPD single points in PySCF, in three functionals in SMD water (61 atoms): 1,335 s on 32 vCPUs (AMD EPYC)."]}